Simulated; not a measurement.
{"series": "Ti in place of Mo at the interfaces of MoSi2 (C11b)", "what_changes": "the other material or the faces that meet", "about": "These values are gathered from the members' own records, and the series may have further members that aren't given here. A pair of members is compared in the methods that have both. The methods disagree on it if two put it in opposite orders, each by more than any stated margin, and it's otherwise too close to tell if one is within that margin. Signs are counted likewise. A percentage is null where the mean size is within the margin. Agreement between methods doesn't show that they're right.", "quantities": [{"quantity": "segregation energy, in eV: the guest's lowest form at the interface less its lowest in the bulk, so negative where it's bound", "methods_and_checks": ["r²SCAN relaxations, from a learned potential's search, with the other methods as single points on those structures, scaled to their own lattices. They're at 0 K, with one guest in a small periodic cell. A guest is kept to its named sort of site, in the bulk too, though it may prefer another. In our tests on 6 cases at interfaces, twice the area moved the lowest segregation energy by 0.04 eV on average (8% of the mean size, and at most 0.11 eV), and the change in the work of separation by 0.07 eV on average (8% of the mean size, and at most 0.18 eV). Harder searches on other potentials found a form over 0.05 eV lower, in the bulk or at the interface, in none of 20 random cases, and on the faces in 4 of 20. None of those tests had a compound wire or SiO2. The perfect crystal's energy, from which a segregation energy counts, is corrected to a cell of 432 sites, by a method's own change there, or else by that of r²SCAN (or RPBE, for RPBE+D4). In MoSi2 and WSi2 a defect's energy can converge slowly with the cell's size. So a weak binding's sign may differ at a lower coverage. Too few measurements could be compared to pass or fail our segregation energies at interfaces. Against the only one, a loosely measured enthalpy at Al's interface with Al₂O₃, r²SCAN bound the guest too weakly, by 57% of the measured size."], "members": [{"member": "coincidence interface of tetragonal MoSi2(110) with β-Si3N4(0001)", "r²SCAN": -0.44, "PBEsol": -0.25, "RPBE": -0.39}, {"member": "coincidence interface of tetragonal MoSi2(110) with N-terminated TiN(111)", "r²SCAN": -2.62, "PBEsol": -2.31, "RPBE": -2.32}, {"member": "coincidence interface of tetragonal MoSi2(110) with Si-terminated 3C-SiC(111)", "r²SCAN": -0.91, "PBEsol": -0.84, "RPBE": -0.82}, {"member": "coincidence interface of tetragonal MoSi2(110) with Ti-terminated TiN(111)", "note": "In r²SCAN, at the interface, the final single point has forces of up to 0.27 eV/Å, so the form may lie somewhat lower.", "r²SCAN": -0.24, "PBEsol": -0.16, "RPBE": -0.17}, {"member": "coincidence interface of tetragonal MoSi2(110) with bcc Ta(110)", "r²SCAN": -0.36, "PBEsol": -0.28, "RPBE": -0.27}, {"member": "coincidence interface of tetragonal MoSi2(110) with Ta-terminated WC-type TaN(0001)", "r²SCAN": -0.48, "PBEsol": -0.41, "RPBE": -0.41}], "agreement": {"margin": 0.05, "all methods": {"on_each_member's_sign": {"agree": 6, "disagree": 0}, "on_each_pair's_order": {"agree": 13, "disagree": 0, "too_close_to_tell": 2}}, "PBEsol against r²SCAN": {"on_each_member's_sign": {"agree": 6, "disagree": 0}, "on_each_pair's_order": {"agree": 13, "disagree": 0, "too_close_to_tell": 2}, "mean_difference": 0.133, "mean_absolute_difference_as_percent_of_the_mean_size": 15.8, "mean_absolute_difference_in_changes_between_members_as_percent_of_their_mean_size": 11.5}, "RPBE against r²SCAN": {"on_each_member's_sign": {"agree": 6, "disagree": 0}, "on_each_pair's_order": {"agree": 14, "disagree": 0, "too_close_to_tell": 1}, "mean_difference": 0.112, "mean_absolute_difference_as_percent_of_the_mean_size": 13.3, "mean_absolute_difference_in_changes_between_members_as_percent_of_their_mean_size": 9.8}}}, {"quantity": "change in the ideal work of separation, in eV for each guest, when the interface is parted into two free faces, with the guest on the face of the wire", "methods_and_checks": ["r²SCAN relaxations, from a learned potential's search, with the other methods as single points on those structures, scaled to their own lattices. They're at 0 K, with one guest in a small periodic cell. A guest is kept to its named sort of site, in the bulk too, though it may prefer another. In our tests on 6 cases at interfaces, twice the area moved the lowest segregation energy by 0.04 eV on average (8% of the mean size, and at most 0.11 eV), and the change in the work of separation by 0.07 eV on average (8% of the mean size, and at most 0.18 eV). Harder searches on other potentials found a form over 0.05 eV lower, in the bulk or at the interface, in none of 20 random cases, and on the faces in 4 of 20. None of those tests had a compound wire or SiO2. This sort missed its lab check, of the sign of a guest's effect on adhesion. With the guest in the lowest form that counted on either face, r²SCAN (in some cases r²SCAN+rVV10) had the right sign in 12 of 13 cases where it lowers a measured adhesion, and in 6 of 11 where it raises one (3 of 11 before we found values on oxides' faces unsound, and stopped counting them). With the guest kept on the wire's face those were 9 of 13 and 9 of 11. Most of the measurements are loose, and a bare face can be far more reactive than a real one."], "members": [{"member": "coincidence interface of tetragonal MoSi2(110) with β-Si3N4(0001)", "note": "So its faces are metastable, and the value of a guest that disturbs them is unsure by up to about 0.3 eV. ", "r²SCAN": -0.37, "PBEsol": -0.49, "RPBE": -0.34}, {"member": "coincidence interface of tetragonal MoSi2(110) with N-terminated TiN(111)", "note": "A form on the faces that relaxed about 2.6 eV lower isn't counted, since in it the guest or a host's atom moved to the other element's site. The host's moves on the faces count from a stored cell, which moves by up to 1.1 Å with no guest. In r²SCAN, PBEsol and RPBE, on the faces, the cell without the guest is magnetic, and the guest can change its moments. So its faces are metastable, and the value of a guest that disturbs them is unsure by up to about 0.3 eV.", "r²SCAN": 0.97, "PBEsol": 0.67, "RPBE": 0.82}, {"member": "coincidence interface of tetragonal MoSi2(110) with Si-terminated 3C-SiC(111)", "note": "In r²SCAN, PBEsol and RPBE, on the faces, the cell without the guest is magnetic, and the guest can change its moments. ", "r²SCAN": 0.03, "PBEsol": 0.04, "RPBE": 0.04}, {"member": "coincidence interface of tetragonal MoSi2(110) with Ti-terminated TiN(111)", "note": "In r²SCAN, at the interface, the final single point has forces of up to 0.27 eV/Å, so the form may lie somewhat lower. In r²SCAN, PBEsol and RPBE, on the faces, the cell without the guest is magnetic, and the guest can change its moments. The clean MoSi2 parts more easily within itself, so this isn't where the joint would break, and its own atoms may also gain by staying on the other face.", "r²SCAN": -0.69, "PBEsol": -0.66, "RPBE": -0.64}, {"member": "coincidence interface of tetragonal MoSi2(110) with bcc Ta(110)", "note": "The clean MoSi2 parts more easily within itself, so this isn't where the joint would break, and its own atoms may also gain by staying on the other face.", "r²SCAN": -0.51, "PBEsol": -0.49, "RPBE": -0.49}, {"member": "coincidence interface of tetragonal MoSi2(110) with Ta-terminated WC-type TaN(0001)", "note": "In r²SCAN, on the faces, the cell without the guest is magnetic, which may be an artefact. The clean MoSi2 parts more easily within itself, so this isn't where the joint would break, and its own atoms may also gain by staying on the other face.", "r²SCAN": -0.44, "PBEsol": -0.4, "RPBE": -0.4}], "agreement": {"margin": 0.05, "all methods": {"on_each_member's_sign": {"agree": 5, "disagree": 0, "too_close_to_tell": 1}, "on_each_pair's_order": {"agree": 13, "disagree": 1, "too_close_to_tell": 1}}, "PBEsol against r²SCAN": {"on_each_member's_sign": {"agree": 5, "disagree": 0, "too_close_to_tell": 1}, "on_each_pair's_order": {"agree": 13, "disagree": 1, "too_close_to_tell": 1}, "mean_difference": -0.0533, "mean_absolute_difference_as_percent_of_the_mean_size": 17.3, "mean_absolute_difference_in_changes_between_members_as_percent_of_their_mean_size": 21.6}, "RPBE against r²SCAN": {"on_each_member's_sign": {"agree": 5, "disagree": 0, "too_close_to_tell": 1}, "on_each_pair's_order": {"agree": 15, "disagree": 0}, "mean_difference": 0.0, "mean_absolute_difference_as_percent_of_the_mean_size": 10.0, "mean_absolute_difference_in_changes_between_members_as_percent_of_their_mean_size": 11.0}}}, {"quantity": "change in the ideal work of separation, in eV for each guest, when the interface is parted into two free faces, with the guest on the face of the other material", "methods_and_checks": ["r²SCAN relaxations, from a learned potential's search, with the other methods as single points on those structures, scaled to their own lattices. They're at 0 K, with one guest in a small periodic cell. A guest is kept to its named sort of site, in the bulk too, though it may prefer another. In our tests on 6 cases at interfaces, twice the area moved the lowest segregation energy by 0.04 eV on average (8% of the mean size, and at most 0.11 eV), and the change in the work of separation by 0.07 eV on average (8% of the mean size, and at most 0.18 eV). Harder searches on other potentials found a form over 0.05 eV lower, in the bulk or at the interface, in none of 20 random cases, and on the faces in 4 of 20. None of those tests had a compound wire or SiO2. This sort missed its lab check, of the sign of a guest's effect on adhesion. With the guest in the lowest form that counted on either face, r²SCAN (in some cases r²SCAN+rVV10) had the right sign in 12 of 13 cases where it lowers a measured adhesion, and in 6 of 11 where it raises one (3 of 11 before we found values on oxides' faces unsound, and stopped counting them). With the guest kept on the wire's face those were 9 of 13 and 9 of 11. Most of the measurements are loose, and a bare face can be far more reactive than a real one."], "members": [{"member": "coincidence interface of tetragonal MoSi2(110) with Si-terminated 3C-SiC(111)", "note": "In r²SCAN, PBEsol and RPBE, on the faces, the cell without the guest is magnetic, and the guest can change its moments. ", "r²SCAN": 1.92, "PBEsol": 1.83, "RPBE": 1.67}, {"member": "coincidence interface of tetragonal MoSi2(110) with Ti-terminated TiN(111)", "note": "In r²SCAN, at the interface, the final single point has forces of up to 0.27 eV/Å, so the form may lie somewhat lower. In r²SCAN, PBEsol and RPBE, on the faces, the cell without the guest is magnetic, and the guest can change its moments. The clean MoSi2 parts more easily within itself, so this isn't where the joint would break, and its own atoms may also gain by staying on the other face.", "r²SCAN": 2.0, "PBEsol": 2.4, "RPBE": 2.03}, {"member": "coincidence interface of tetragonal MoSi2(110) with bcc Ta(110)", "note": "The clean MoSi2 parts more easily within itself, so this isn't where the joint would break, and its own atoms may also gain by staying on the other face.", "r²SCAN": 1.89, "PBEsol": 2.2, "RPBE": 1.88}, {"member": "coincidence interface of tetragonal MoSi2(110) with Ta-terminated WC-type TaN(0001)", "note": "In r²SCAN, on the faces, the cell without the guest is magnetic, which may be an artefact. The clean MoSi2 parts more easily within itself, so this isn't where the joint would break, and its own atoms may also gain by staying on the other face.", "r²SCAN": 1.23, "PBEsol": 1.78, "RPBE": 1.35}], "agreement": {"margin": 0.05, "all methods": {"on_each_member's_sign": {"agree": 4, "disagree": 0}, "on_each_pair's_order": {"agree": 4, "disagree": 0, "too_close_to_tell": 2}}, "PBEsol against r²SCAN": {"on_each_member's_sign": {"agree": 4, "disagree": 0}, "on_each_pair's_order": {"agree": 4, "disagree": 0, "too_close_to_tell": 2}, "mean_difference": 0.293, "mean_absolute_difference_as_percent_of_the_mean_size": 19.2, "mean_absolute_difference_in_changes_between_members_as_percent_of_their_mean_size": 85.9}, "RPBE against r²SCAN": {"on_each_member's_sign": {"agree": 4, "disagree": 0}, "on_each_pair's_order": {"agree": 5, "disagree": 0, "too_close_to_tell": 1}, "mean_difference": -0.0275, "mean_absolute_difference_as_percent_of_the_mean_size": 5.8, "mean_absolute_difference_in_changes_between_members_as_percent_of_their_mean_size": 49.1}}}]}